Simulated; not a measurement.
{"formula": "Cu6SnWS8", "space_group": "F-43m", "property": "vacancy", "of": {"defect": "W vacancy", "charge": 0}, "method": {"name": "r²SCAN supercell, relaxed in a fixed cell", "program": "dft", "known_error": "In 25 pure metals the vacancy's energy was 0.3 eV from the measured one on average and up to 1.1 eV off, and five vacancies other than O's in compounds with a gap were 0.2 to 1.1 eV too low; no alloy or metallic compound was checked, and of magnetic compounds only two oxides, whose O vacancies were 0.3 and 0.9 eV too high."}, "notes": ["It is in a supercell of 64 atoms that repeats every 10.8 Å.", "In the compound the chemical potential of W is at most its element's, and wherever it is lower, the vacancy costs less by as much.", "Only the neutral defect was calculated, though in a crystal with a gap a charged one may cost less.", "The values leave out spin–orbit coupling.", "The remaining notes are on the crystal's structure and ground state.", "r²SCAN puts Cu's and Ag's filled d levels too high, so such a compound's gap is typically 0.6 to 1.1 eV too narrow, and can close."], "caution": "Some of these results are doubtful; see the notes after them.", "values": {"formation_energy_with_its_atom_put_in_its_element_eV": 4.34, "the_same_with_no_atom_moved_eV": 5.18, "element_as": "bcc W (space group Im-3m)", "change_of_net_moment_muB": 0.0}, "structure": {"cell": {"a": 10.808}, "sites": [["Cu", "24f", 0.2515, 0, 0], ["Sn", "4c", 0.25, 0.25, 0.25], ["W", "4a", 0, 0, 0], ["S", "16e", 0.3803, 0.3803, 0.3803], ["S", "16e", 0.8795, 0.8795, 0.8795]], "relaxed_in": "r²SCAN", "starting_structure": "a calculated one from the Materials Cloud three-dimensional crystals database, as copied in the data set Massive Atomic Diversity"}, "ground_state": {"method": "r²SCAN", "program": "dft", "energy_above_hull_meV_per_atom": 0, "magnetic_order": "none"}, "notes_on_the_results": {"notes": ["Those differ slightly, which adds to the error of any difference between the runs, and can by itself fail a check.", "Relaxing moves the nearest atoms: 4 S by 0.09 Å inwards.", "The crystal's gap in r²SCAN is 0.77 eV, and the vacancy leaves 6.0 empty states in it, about 0.3 eV above the valence band.", "A learned potential (PET-OMat) gave DFT its first guess. It also pushed the atoms around this vacancy to look for other minima, and the lowest that it reached in that way led DFT to a higher form. Three further starting structures for DFT had a new bond or two between the vacancy's anions, or one anion moved into the empty site. Those gave no clearly lower form. Also relaxed: the same site from a pushed guess, 0.32 eV higher (its largest move is S's 0.87 Å and its shortest new contact is S–S at 2.15 Å); the same site from a starting structure with an anion in the empty site, 1.02 eV higher (its largest move is S's 2.57 Å and its shortest new contact is Cu–S at 2.20 Å); the same site from a starting structure with bonded anions, 1.21 eV higher (its largest move is S's 0.76 Å, its shortest new contact is S–S at 2.17 Å and its highest filled level lies about 0.3 eV above the valence band).", "The remaining notes are on the crystal's structure and ground state.", "Learned potentials relaxed some other structures of this formula and put them higher, and DFT didn't calculate them, so one may still be lower."]}, "run_times": {"this_property": ["The learned potential PET-OMat, relaxations of a supercell with a vacancy (63 atoms, 1 defect position): 52 s on 16 vCPUs (AMD EPYC).", "r²SCAN relaxation in a fixed cell, 9 runs (3×3×3 k-mesh): from 26 s (63 atoms, 6 steps) to 3.7 min (63 atoms, 10 steps) on 16 vCPUs (AMD EPYC), summing to 13 min.", "r²SCAN single point, 16 runs (63 atoms): from 18 s (3×3×3 k-mesh) to 6.8 min (3×3×3 k-mesh, spin-polarised) on 16 vCPUs (AMD EPYC), summing to 36 min.", "r²SCAN single point (16 atoms, 108 k-points): 14 s on 4 vCPUs (AMD EPYC).", "r²SCAN single point, 2 runs (63 atoms, 3×3×3 k-mesh, spin-polarised): 22 to 26 min each on 16 vCPUs (AMD EPYC).", "Together these used 26 vCPU-hours.", "Its runs, timed or not, include those on the perfect crystal, but not any shared ones behind its element's energy."]}}